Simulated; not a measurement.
{"formula": "SrCrO4", "space_group": "I4_1/a", "property": "point defect", "of": {"defect": "Sr vacancy"}, "method": {"name": "r²SCAN supercell at one k-point, searched from several starting structures in PBEsol, corrected for its size, and set against HSE06's band edges", "program": "VASP 6.6.1, with our DFT code for the band edges and the permittivity, and pydefect 0.10.1 for the correction"}, "notes": ["Charges from +2 to −2 were calculated, in a supercell of 60 atoms whose images lie 10.3 Å apart. There, at one mean-value k-point, away from Γ, VASP relaxed 32 defect structures with PBEsol, and then, with r²SCAN, the best at each charge that the defect held. A relaxation stops, often at its first step in the second functional, once it is predicted to gain under 4 meV more in the first or 8 meV in the second, and that gain is counted. One that runs out of steps may have up to 50 meV left. The size correction (after Kumagai and Oba) uses a static permittivity of 8.1 to 12.0 by axis.", "Each charge's spin was chosen at a k-point that splits degenerate levels, and in PBEsol unless another came close there, so a higher one may be the true one. Only the nearest neighbours are listed, so longer bonds may be left out. In such a compound of Cr, HSE06's gap may be too wide as well as too narrow, and the levels' depths err with it. The edges' error also passes into the formation energies of charged states, and of those with a shallow or localised carrier.", "The remaining notes are on the crystal's structure and ground state.", "In a chromate or an alkali metal's vanadate, the gap in r²SCAN can be too wide, as four were by 15 to 23% in our tests."], "caution": "Some of these results are doubtful; see the notes after them.", "structure": {"origin_choice": 2, "cell": {"a": 5.189, "c": 12.325}, "sites": [["Sr", "4a", 0, 0.25, 0.125], ["Cr", "4b", 0, 0.25, 0.625], ["O", "16f", 0.1067, 0.0101, 0.6995]], "relaxed_in": "r²SCAN", "starting_structure": "a calculated one from the Open Quantum Materials Database"}, "values": {"host_band_gap_eV": 3.85, "stable_charges": null, "transition_levels": [{"charges": "+2/+1", "above_valence_band_eV": null, "below_conduction_band_eV": null}, {"charges": "+1/0", "above_valence_band_eV": null, "below_conduction_band_eV": null}, {"charges": "0/-2", "above_valence_band_eV": 1.36, "below_conduction_band_eV": 2.49}], "formation_energy_with_fermi_level_at_valence_band_top_eV": {"+2": 2.1, "+1": null, "0": 4.61, "-2": 7.32}, "formation_energy_with_fermi_level_in_mid_gap_eV": 3.47, "growth_for_these_energies": {"favours_the_defect": "most", "chemical_potentials_from_elements_at_0_K_eV": {"Sr": -6.4}, "in_equilibrium_with": ["O₂ gas at 1000 K and 1 bar", "solid Cr₂O₃ from the Materials Project"]}, "opposite_growth": {"chemical_potentials_from_elements_at_0_K_eV": {"Sr": -4.78}, "in_equilibrium_with": ["solid Sr₃Cr₂O₈ from the Materials Project"], "adds_to_formation_energy_eV": 1.62}, "unpaired_electrons": {"+2": 2, "0": 0, "-2": 0}}, "ground_state": {"method": "r²SCAN", "program": "our DFT code", "energy_above_hull_meV_per_atom": 14, "magnetic_order": "none"}, "notes_on_the_results": {"notes": ["Aligned by the mean electrostatic potential, HSE06's valence-band top lies 0.68 eV below r²SCAN's, and its conduction-band bottom 0.47 eV above r²SCAN's, whose gap is 2.70 eV with the supercell's settings. Unless it is said below, a deep level stays put while those edges move, so its depth changes by that edge's shift.", "The level (+1/0) isn't given: a further electron may well be held like the one before it, but this method can't show how deeply. Whatever that state's energy, the charges +2 and 0 cross 1.26 eV above the valence-band top and 2.59 eV below the conduction-band bottom. The charge of 0 may not be stable at all, since the state at a charge of +1 may lie lower. The level (0/−2) takes more than one electron at once (negative U), and there the charge −1 lies 0.12 eV higher with its hole self-trapped (and its self-interaction taken out).", "At a charge of −2, its 8 nearest O (at first 2.61 Å away) move about 0.15 Å outwards. At a charge of 0, one O atom nearby moves 1.0 Å, and then has 1 O at 1.45 Å. At a charge of +2, with two unpaired electrons and 96% of the atoms' spin on two O, one O atom nearby moves 2.2 Å, into the empty site, and then has 1 O at 1.22 Å, while 3 other O atoms move 2.1 to 2.2 Å towards the site.", "The following capture's numbers are only for information, and aren't settled, since one of its two states is never stable. At a charge of −1 the defect can capture an electron from the conduction-band bottom, which frees 2.62 eV. The atoms then move, by 2.9 amu^½ Å in mass-weighted distance, and give 0.79 eV to phonons, so the emission peaks at 1.82 eV. Of that relaxation, 0.36 eV is the correction for the cell's size, mostly for the ions' polarisation beyond it. The motion and its forces are only those within the cell. By the forces that set off that motion, the phonons' mean energy is 64 meV, and so the Huang–Rhys factor is 12. That makes the band 0.53 eV wide at half its height in the cold, and 0.58 eV at 300 K. The two states' parabolas cross 1.0 eV up, which is the classical barrier to capture without light. Any error in HSE06's gap passes into these energies. This capture is at the level (−1/−2), 1.23 eV above the valence-band top and 2.62 eV below the conduction-band bottom. That isn't among the levels above, since the state at a charge of −1 misses being stable by 0.12 eV where it comes nearest. In that state the hole traps itself. 39% of its orbital is on one O, with 36% on another O nearby. The first O's bond to Cr, of 1.65 Å, lengthens by 0.02 Å, and its 2 bonds to Sr, of 2.58 Å, lengthen by between 0.07 and 0.13 Å.", "At a charge of +2 and 0 at least one starting structure didn't settle, or rearranged the whole cell, and is left out. At a charge of 0 or above, the vacancy's holes can bond the anions around it in many ways. So further starting structures brought those anions together, or moved one towards the empty site. The most promising new structures, if any, were also relaxed in r²SCAN, and count where it finds them clearly lower. A still lower one isn't ruled out.", "These further numbers aren't settled. A state at a charge of +1 isn't counted, since this method can't put a further, loosely held hole on the same footing as the trapped first one. If it is counted, then by r²SCAN's own states, at +2, +1, 0, −1 and −2, without the trapped one, the metastable (+2/+1) lies 1.33 eV below the conduction-band bottom. A carrier in a wide orbital is counted from its band edge there, and moves with it from r²SCAN to HSE06. The energy of so spread a hole depends on the cell. At its one k-point, the perfect crystal's highest filled level lies 0.05 eV below the valence-band top.", "There is only a bound on the energy at a charge of +1, so the levels on either side aren't settled.", "These numbers aren't settled, and are only for information. The charges that came out stable are +2, 0 and −2. With the Fermi level at the valence-band top, the formation energy came out at 5.70 eV or less at a charge of +1. A bound isn't a run's energy, but that of the next charge with a weakly bound carrier added. Counted from the valence-band top, the runs put the level (+2/0) at 1.26 eV.", "With the Fermi level at the valence-band top, the formation energy is 6.09 eV at a charge of −1. By these runs that charge is never stable.", "O₂ is taken as no richer than at 1000 K and 1 bar, and all else is at 0 K. With the Fermi level less than 0.19 eV below the conduction-band bottom its energy is below zero, so it would form until it had pushed the Fermi level back.", "The remaining notes are on the crystal's structure and ground state.", "The crystal lies 14 meV per atom above another structure of this formula, a measured one (COD 9014695) in space group P2_1/c."], "on_the_method": {"known_error": "This sort of defect wasn't checked systematically, but donors' levels deeper than 0.1 eV were 0.4 eV from measured ones on average, and anion vacancies' 0.6 eV; formation energies were 0.5 eV off for Schottky and Frenkel pairs, nearly all in halides, and a like calculation of neutral oxygen vacancies was 0.8 eV off."}}, "run_times": {"this_property": ["Our DFT code, r²SCAN single point (12 atoms, 75 k-points): 6 s on 4 vCPUs (Intel Xeon 6975P-C).", "Our DFT code, HSE06 single point with band energies (12 atoms, 75 k-points, bands at 2 k-points): 30 s on 16 vCPUs (Intel Xeon).", "Our DFT code, r²SCAN single point with band energies (12 atoms, 128 k-points, bands at 4 k-points): 11 s on 4 vCPUs (Intel Xeon).", "Our DFT code, r²SCAN DFPT Γ-point phonons, permittivity and Born charges with their ground state (12 atoms, 128 k-points, further k-points of its own for the field's response): 23 s on 16 vCPUs (AMD EPYC).", "pydefect, finite-size charge corrections, 36 runs: 1 to 4 s each on 4 vCPUs (AMD EPYC), summing to 89 s.", "Its runs, timed or not, include those on the perfect crystal, and any on an element, but not those behind its hull of competing phases."]}}